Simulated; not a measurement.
{"property": "capture of carriers at a defect's level", "host": "monoclinic ZrO₂", "formula": "ZrO2", "space_group": "P2_1/c", "defect": "Cr on a site of Zr", "symbol": "Cr_Zr", "level": "(+1/0)", "series": ["Capture at the levels of Cr_Zr in monoclinic ZrO₂", "Capture at the (+1/0) level of Cr_Zr in monoclinic ZrO₂, alone and with a neighbouring defect", "Capture at the (+1/0) level of defects on a site of Zr in monoclinic ZrO₂", "Capture at the (+1/0) level of Cr on a cation's site, in several hosts"], "method": "Every value is calculated by DFT, and not measured, in our plane-wave PAW DFT code. Each is under its method's name: the screened hybrid HSE06; DD-r²SCAN, which is r²SCAN with a share of 1/ε∞ = 0.206 of unscreened exact exchange; the middle-range hybrid HISS; or plain r²SCAN, whose gap is too narrow. The cell has 144 sites, on r²SCAN's lattice, with one mean-value k-point and smooth cutoffs centred on 510 eV (HSE06 and HISS) and 540 eV (DD-r²SCAN and r²SCAN). Each charge's start came from a search of many sites, shapes and spins in r²SCAN and HSE06. HSE06 relaxed those starts. To find two states that a downhill path joins, one charge's structure is then given the other charge and relaxed. Each method relaxed both states at those spins, and followed each along the line through the minima, with closed shells kept unpolarised. Lower electronic states were searched for at both minima's structures, and not at the other points. The points take a looser SCF tolerance than the default, which moved a test's energy by under 0.2 meV. Where the carrier leaves its orbital on the defect, the difference of the two curves is extended as a straight line. Levels have Kumagai and Oba's correction (Phys. Rev. B 89, 195205), and count from that method's own band edges. The ions beyond the cell are added, as a second vibration that a point charge displaces, to the relaxation energies, Huang–Rhys factors, light, barriers and cross-sections. Cross-sections follow Alkauskas, Yan and Van de Walle (Phys. Rev. B 90, 075202), on each method's anharmonic curves. All take HSE06's electron–phonon coupling with the bands within 26 meV of the edge, uncorrected for the cell's charge, and a point charge's Sommerfeld factor at HSE06's harmonic mean mass. That analysis is by our own code. There is no spin–orbit coupling, dispersion term, vibrational entropy or narrowing of the gap by vibrations.", "lab_check": {"result": "This kind missed most of the marks that were set before it was compared with measurements. Only its levels passed. The figures are HSE06's, mostly for Si, Ge and GaN, and no gate oxide or silicon nitride was checked.", "levels": "Passed in HSE06 and DD-r²SCAN, and missed in the other two. 55 of 57 were found, and missed by 0.13 eV on average (10% of the gap), and by up to 0.67. DD-r²SCAN's missed by 0.13, HISS's by 0.18 and r²SCAN's by 0.28. Differences within a host missed by 0.14 eV, which is 90% of their mean size, though those over 0.2 eV had the right sign in 93% of pairs. The only three in oxides (Ga₂O₃ and ZnO) were all about 0.4 eV too shallow (34 to 71% of their depth). HSE06's gaps of GaN and AlN are 8% too narrow, and the other hybrids' 5 to 16% too wide. Oxides' gaps may be further off.", "relaxation_energies": "Missed. 20 were too large by 0.17 eV on average (53% of the measured mean), as an offset and not a factor, and the other hybrids' were larger still. In GaN about 0.07 eV of that comes from how the measured ones are defined. Changes within a host were good to 28%, and those over 0.1 eV had the right sign in 96% of pairs. Ten phonon energies were 37% too low, largely as they leave out the ions beyond the cell.", "light": "Missed. All 16 energies were too low, by 0.45 eV on average (17%; DD-r²SCAN's missed by 12% and HISS's by 11%) and by up to 1.3 in ZnO, though changes over 0.2 eV within a host all had the right sign. Ten widths in GaN were within 11% on average, but their order was unreliable.", "cross_sections": "Missed badly. 30 of 44 got a value. The 16 that release under three times their relaxation energy were off by a median factor of 10, and by up to 10⁵. The other 14 were off by a median factor of about 6,000, and by up to 10¹⁰ or more, nearly all too low, as were all 7 at attractive centres.", "barriers": "Missed. The cross-sections' own had a value for only 11, which missed by 0.02 eV on average, or as much as their size. Of the 16 classical barriers on the curves, 8 were under 0.1 eV, and the rest were 0.12 to 2.3 eV. So a high barrier or a small cross-section here doesn't show that the real capture is slow."}, "known_error": "A random sample, of 69 levels of 25 defects, was repeated in HSE06 in a cell about twice as large, at one k-point. In gaps over 2 eV the levels moved by 0.3% of the gap on average, the relaxation energies by 1.5% of their mean and the barriers by 5% of theirs. In narrower gaps those were 1.3%, 7% and 27%, the last mostly in a few cases. Cross-sections typically moved under twofold, but at worst by over 10⁵ (in Ge). By the later, fuller set of those repeats, about one in nine distances between the minima, and one in seven Huang–Rhys factors, moved by 10% or more. Searching 26 crossings in all coordinates changed their barriers by about 20% of their mean, and lowered 5 by over 0.1 eV. In a small cell, VASP's HSE06 repeated 172 sums of the two relaxation energies to 0.3% of their mean in the wider gaps, and to 0.5% in the narrower. In one more it ended in another electronic state, and was 55% higher. A barrier that rests on an extended curve is rough. Searching 47 defects again, with three times the random moves, found a state that was over 0.1 eV lower at 5 of their 154 stable charges (3%), all in oxides.", "definitions": "Q is the mass-weighted distance along the straight line from the higher charge's minimum (x = 0) to the lower's (x = 1). A charge's relaxation energy is its energy at the other's structure above its own minimum. Its phonon energy is from the cell's curvature along Q about that minimum, and its Huang–Rhys factor counts the phonons in its relaxation. A barrier on the curves is the least classical energy at which the two states meet, with the carrier at its band's edge. Tunnelling or a crossing off the line can make a real activation energy far lower, and a repulsive centre's field adds to it. Marcus's is (released − λ)²/4λ, for the mean relaxation energy λ, where the two are within twofold. A capture is inverted if it releases more than the final charge's relaxation energy. Light's energies are vertical ones, between the level and that band's edge. They're given where they lie in the gap and both charges keep the carrier on the defect, and don't show that it glows. A width is at half height, for a Gaussian. It takes one vibration along the line for all those in the cell, and so is narrower than they would give wherever soft and stiff ones both take part. A cross-section is for direct capture by many phonons alone, into one final structure, and is the coefficient over √(3kT/m), with the density-of-states mass. It leaves out capture through excited or hydrogen-like states, other vibrations, Auger capture and light, so a real one can be far larger. The carrier is taken to be in its band, though many oxides trap holes by themselves. A host's atom between the sites, with an empty site beside it, has sometimes just swung aside by about 1 Å, with its bonds whole. A small v is a vacancy.", "notes_with_values_in_HSE06_unless_they_name_another_method": ["In this host HSE06 traps a hole with no defect, about 0.18 eV from its band's edge. So a defect binds one only by as much as its level is deeper than that.", "Some of these results are doubtful; see the notes after them."], "band_gap_eV": {"HSE06": 5.29, "DD-r²SCAN": 6.01, "HISS": 6.14, "r²SCAN": 4.15}, "level_above_valence_band_eV": {"HSE06": 0.92, "DD-r²SCAN": 1.05, "HISS": 0.95, "r²SCAN": 0.65}, "distance_between_the_minima_u½Å": {"HSE06": 2.87, "DD-r²SCAN": 2.77, "HISS": 3.0, "r²SCAN": 2.4}, "longest_move_of_an_atom_Å": {"HSE06": 0.26, "DD-r²SCAN": 0.24, "HISS": 0.28, "r²SCAN": 0.21}, "part_of_each_relaxation_energy_from_ions_beyond_the_cell_eV": 0.27, "states": [{"charge": 1, "net_spin_μB": 1, "structure_in_HSE06": "One Cr lies 0.30 Å from a 7-fold site of Zr, with 6 O at 1.61 to 2.29 Å.", "relaxation_is_a_rough_one_from_an_extended_curve_in": "r²SCAN", "relaxation_energy_eV": {"HSE06": 1.09, "DD-r²SCAN": 1.09, "HISS": 1.19, "r²SCAN": 0.89}, "phonon_energy_meV": {"HSE06": 34, "DD-r²SCAN": 35, "HISS": 35, "r²SCAN": 34}, "Huang_Rhys_factor": {"HSE06": 28.0, "DD-r²SCAN": 27.0, "HISS": 29.0, "r²SCAN": 21.0}}, {"charge": 0, "net_spin_μB": 2, "structure_in_HSE06": "One Cr lies 0.32 Å from a 7-fold site of Zr, with 6 O at 1.78 to 2.33 Å.", "relaxation_energy_eV": {"HSE06": 1.29, "DD-r²SCAN": 1.31, "HISS": 1.45, "r²SCAN": 1.08}, "phonon_energy_meV": {"HSE06": 32, "DD-r²SCAN": 33, "HISS": 33, "r²SCAN": 34}, "Huang_Rhys_factor": {"HSE06": 35.0, "DD-r²SCAN": 35.0, "HISS": 39.0, "r²SCAN": 27.0}}], "electron_capture": {"reaction": "Cr_Zr(+1) + e⁻ → Cr_Zr(0)", "centre": "attractive", "energy_released_eV": {"HSE06": 4.37, "DD-r²SCAN": 4.96, "HISS": 5.18, "r²SCAN": 3.51}, "barrier_rests_on_an_extended_curve_in": "HSE06, DD-r²SCAN, HISS and r²SCAN", "barrier_on_the_curves_eV": {"HSE06": 2.34, "DD-r²SCAN": "over 2.5", "HISS": "over 2.5", "r²SCAN": 1.56}, "Marcus's_barrier_eV": {"HSE06": 2.12, "DD-r²SCAN": "over 2.5", "HISS": "over 2.5", "r²SCAN": 1.62}, "emitted_light_eV": {"HSE06": 3.08, "DD-r²SCAN": 3.65, "HISS": 3.73, "r²SCAN": 2.43}, "its_width_at_0_K_eV": {"HSE06": 0.57, "DD-r²SCAN": 0.58, "HISS": 0.6, "r²SCAN": 0.54}, "doubts_on_the_cross_section": "In HSE06 the capture releases over three times its relaxation energy, where one vibration gives far too little, and other routes usually take over. An attractive centre often captures much faster through its hydrogen-like states.", "direct_multiphonon_cross_section_at_300_K_cm²": {"HSE06": "under 1e-24", "DD-r²SCAN": "under 1e-24", "HISS": "under 1e-24", "r²SCAN": "under 1e-24"}, "in_HSE06": {"coupling_eV_per_u½Å": 0.0073, "coupling_taken_at": "Cr_Zr(+1)", "Sommerfeld_factor_at_300_K": 9.7}}, "hole_capture": {"reaction": "Cr_Zr(0) + h⁺ → Cr_Zr(+1)", "centre": "neutral", "energy_released_eV": {"HSE06": 0.92, "DD-r²SCAN": 1.05, "HISS": 0.95, "r²SCAN": 0.65}, "barrier_rests_on_an_extended_curve_in": "HISS and r²SCAN", "barrier_on_the_curves_eV": {"HSE06": 0.01, "DD-r²SCAN": 0.0, "HISS": 0.02, "r²SCAN": 0.02}, "Marcus's_barrier_eV": {"HSE06": 0.02, "DD-r²SCAN": 0.0, "HISS": 0.03, "r²SCAN": 0.03}, "absorbed_light_that_frees_the_carrier_eV": {"HSE06": 2.21, "DD-r²SCAN": 2.36, "HISS": 2.4, "r²SCAN": 1.72}, "direct_multiphonon_cross_section_at_300_K_cm²": {"HSE06": 7.8e-16, "DD-r²SCAN": 1e-15, "HISS": 4.6e-16, "r²SCAN": 4e-16}, "its_range_among_the_hybrids_in_decades": 0.3, "in_HSE06": {"coupling_eV_per_u½Å": 0.0056, "coupling_taken_at": "Cr_Zr(+1)", "Sommerfeld_factor_at_300_K": 1.0, "coefficient_at_300_K_cm³_per_s": 5e-09, "cross_section_cm²": {"150 K": 1.2e-15, "450 K": 5.8e-16}, "its_activation_energy_near_300_K_eV": -0.02}}, "agreement_between_methods": {"the_level_lies": {"in the gap's lower half": "HSE06, DD-r²SCAN, HISS and r²SCAN"}, "the_lower_barrier_on_the_curves_is": {"the hole's": "HSE06, DD-r²SCAN, HISS and r²SCAN"}, "the_electron's_capture_is": {"inverted": "HSE06, DD-r²SCAN, HISS and r²SCAN"}, "the_hole's_capture_is": {"not inverted": "HSE06, DD-r²SCAN, HISS and r²SCAN"}, "range_of_λ_among_the_hybrids_as_percent_of_its_mean": 10}, "atoms_in_HSE06": {"orbital_that_takes_the_carrier": "By Löwdin's projections at x = 0.5 and one k-point, which can make like atoms differ, it has 61% on Cr1 (mostly d), 15% on O1 (mostly p) and 8% on O3 (mostly p), and 1% on the half of the atoms that is furthest from the defect.", "bonds_and_near_distances_that_change_most_Å_from_+1_to_0": ["Zr3–O1 2.591 → 2.253", "O4–Cr1 2.033 → 2.334", "O4–Zr4 2.557 → 2.297", "O1–Cr1 1.610 → 1.782", "O1–Zr1 2.441 → 2.270", "Zr2–O4 2.313 → 2.212"], "columns": "atom | place at x = 0, in Å from the defect's middle | move to x = 1, in Å | moments at x = 0 and 1, in μB | Bader charges likewise", "nearest_atoms": ["Cr1 | 0.00 0.00 0.00 | -0.01 -0.07 -0.02 | 1.11 1.97 | 2.25 2.13", "O1 | -0.72 -1.16 0.84 | -0.12 -0.21 0.01 | -0.14 -0.04 | -0.91 -1.18", "O2 | -1.37 1.13 -0.18 | -0.03 -0.06 0.03 | 0.03 -0.01 | -1.16 -1.20", "O3 | -0.52 -0.59 -1.66 | -0.11 -0.15 0.00 | -0.01 0.03 | -1.18 -1.24", "O4 | 0.85 1.19 1.41 | 0.02 0.17 0.20 | 0.00 0.01 | -1.30 -1.36", "O5 | 1.62 -1.05 -0.65 | -0.01 -0.02 -0.04 | 0.00 -0.01 | -1.32 -1.34", "O6 | 1.30 1.54 -1.09 | -0.05 -0.04 0.06 | 0.00 0.00 | -1.35 -1.36", "Zr1 | -0.14 -2.24 2.95 | -0.03 0.07 -0.09 | 0.00 0.01 | 2.72 2.73", "Zr2 | 2.01 0.33 3.23 | -0.01 0.04 0.01 | 0.00 0.00 | 2.73 2.73", "Zr3 | -2.80 -2.70 0.62 | 0.11 0.06 -0.01 | 0.00 0.01 | 2.71 2.73", "Zr4 | -0.25 3.00 2.84 | 0.04 -0.03 -0.01 | 0.00 0.00 | 2.72 2.73"]}, "curves_in_HSE06": {"columns": "x | Q in u½Å | the cell's energy in eV above its own minimum, of Cr_Zr(+1) | of Cr_Zr(0). Brackets mark a point that the curve leaves out, as one charge's electrons are changing their state there or before it, and a dash one that wasn't obtained.", "points": ["-1.23 | -3.53 | 2.647 | –", "-0.96 | -2.75 | 1.442 | –", "-0.67 | -1.93 | 0.639 | (3.131)", "-0.38 | -1.08 | 0.179 | 2.023", "0.00 | 0.00 | 0.000 | 1.024", "0.25 | 0.72 | 0.063 | 0.563", "0.50 | 1.44 | 0.236 | 0.247", "0.75 | 2.16 | 0.497 | 0.062", "1.00 | 2.87 | 0.824 | 0.000", "1.38 | 3.96 | (1.067) | 0.148", "1.75 | 5.04 | – | 0.632", "2.09 | 6.00 | – | 1.449", "2.40 | 6.90 | – | 2.661"]}, "repeats": {"HSE06_in_72_sites_at_one_k_point": {"level_above_valence_band_eV": 0.98, "distance_u½Å": 3.0, "relaxation_energies_eV": [1.15, 1.31], "barriers_eV": {"hole": 0.01}, "sum_of_that_cell's_own_two_relaxation_energies_at_those_structures_eV": {"HSE06 in our DFT code": 1.788, "HSE06 in VASP 6.6.1, at 600 eV": 1.785, "the RPA on HSE06's orbitals, in our DFT code, for which one k-point is rough, above all in a narrow gap": 1.639}}, "HSE06_in_288_sites_at_one_k_point": {"level_above_valence_band_eV": 0.92, "distance_u½Å": 3.05, "relaxation_energies_eV": [1.11, 1.3], "barriers_eV": {"hole": 0.01}, "cross_sections_at_300_K_cm²": {"electron": "under 1e-24", "hole": 4.8e-16}}, "hole's_barrier_in_HSE06_by_a_search_in_all_coordinates_eV": "0.01"}, "host_crystal": {"primitive_cell_Å": ["5.1534 0.0000 -0.0098", "0.0000 5.2249 0.0000", "-0.8617 0.0000 5.2606"], "supercell_matrix": [[-1, -2, -1], [1, -2, 1], [-2, 1, 1]], "nearest_image_Å": 12.5, "means_over_directions_in_r²SCAN": {"optical_permittivity": 4.86, "static_permittivity": 20.1, "mean_longitudinal_optical_phonon_meV": 87}, "masses_of_one_band_and_valley_in_HSE06": {"electron": {"density_of_states": 3.1, "harmonic_mean": 1.4}, "hole": {"density_of_states": 3.3, "harmonic_mean": 2.6}}}, "notes_on_the_results": {"notes_with_values_in_HSE06_unless_they_name_another_method": ["In HISS the carrier changes its orbital on the defect between the minima. The curves keep to one orbital, so barriers beyond that change are less sure."]}, "run_times": ["HSE06 relaxation and search for lower electronic states in our DFT code, 3 runs (144 atoms): 28 to 41 s each on one H200.", "HSE06 in our DFT code: both charges' relaxations, the points of both curves, and the searches for lower electronic states, 3 runs (72 to 288 atoms): 125 to 820 s each on one H200.", "HSE06 relaxation of the perfect supercell, and band edges in the primitive cell, in our DFT code, 3 runs (72 to 288 atoms): 16 to 21 s each on one H200.", "HSE06 electron–phonon couplings with the band edges in our DFT code, 2 runs (144 to 288 atoms): 93 to 371 s each on one H200.", "DD-r²SCAN in our DFT code: both charges' relaxations, the points of both curves, and the searches for lower electronic states (144 atoms): 301 s on one H200.", "DD-r²SCAN relaxation of the perfect supercell, and band edges in the primitive cell, in our DFT code (144 atoms): 24 s on one H200.", "HISS in our DFT code: both charges' relaxations, the points of both curves, and the searches for lower electronic states (144 atoms): 321 s on one H200.", "HISS relaxation of the perfect supercell, and band edges in the primitive cell, in our DFT code (144 atoms): 33 s on one H200.", "r²SCAN in our DFT code: both charges' relaxations, the points of both curves, and the searches for lower electronic states (144 atoms): 605 s on 32 vCPUs (AMD EPYC).", "r²SCAN relaxation of the perfect supercell, and band edges in the primitive cell, in our DFT code (144 atoms): 12 s on 32 vCPUs (AMD EPYC).", "HSE06 search for the two states' crossing in all coordinates, in our DFT code (144 atoms): 430 s on one H200.", "two points in the RPA on HSE06's orbitals in our DFT code, in the small cell (72 atoms): 174 s on one H200.", "two points in the RPA on HSE06's orbitals in our DFT code, in the small cell (72 atoms): 189 s on one H100."]}